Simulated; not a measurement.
{"formula": "Sc3RhO", "space_group": "Cmcm", "property": "relaxed structure and formation energy", "method": {"name": "r²SCAN", "program": "dft", "known_error": "On compounds other than oxides and halides in our tests, it missed measured formation enthalpies by 0.06 eV per atom and volumes by 1.6% on average. Its competing phases and elements may have used any of our builds. Put on one zero, their energies agreed within 0.13 meV per atom in nine of ten, but about one magnetic run in fifty ended in another state."}, "notes": ["A learned potential took the relaxation's first steps, and DFT finished it. No distortion of lower symmetry was looked for, except any that an order of spins or orbitals brings, so the crystal may be unstable against one.", "The hull is built from a list of measured and predicted phases of these elements, in the same method. Most of those were relaxed by a learned potential and then loosely by DFT, which in a few left the potential's cell as it was.", "In our tests the cohesive energies of 22 transition metals missed by 0.4 eV per atom on average, and a compound carries its elements' errors in proportion.", "The states at the Fermi level are averaged over about 0.1 eV.", "A label such as Sc1 counts that element's sites, in the structure's order.", "The formation energy is relative to hcp Sc (ferromagnetic in r²SCAN, unlike the real metal; the moments lower that metal by about 40 meV per Sc atom), fcc Rh and O₂ molecules."], "structure": {"cell": {"a": 3.283, "b": 11.553, "c": 8.472}, "sites": [["Sc", "4c", 0, 0.0541, 0.25], ["Sc", "8f", 0, 0.3682, 0.061], ["Rh", "4c", 0, 0.7412, 0.25], ["O", "4a", 0, 0, 0]], "relaxed_in": "r²SCAN", "before_relaxation": {"source": "a calculated one from the Alexandria database", "space_group": "Cmcm", "cell": {"a": 3.306, "b": 11.654, "c": 8.487}, "sites": [["Sc", "4c", 0, 0.0527, 0.25], ["Sc", "8f", 0, 0.3679, 0.059], ["Rh", "4c", 0, 0.7424, 0.25], ["O", "4a", 0, 0, 0]]}}, "values": {"formation_energy_eV_per_atom": -1.708, "energy_above_hull_meV_per_atom": 24, "cohesive_energy_eV_per_atom": 5.78, "band_gap_eV": 0.0, "states_at_fermi_level_per_eV_per_atom": 0.8, "unenhanced_sommerfeld_coefficient_mJ_per_K2_per_mol_of_atoms": 1.89, "density_g_per_cm3": 5.24, "volume_Å3_per_atom": 16.07, "magnetic_order": "none", "dimensions_of_bonding": 3, "is_polar": false, "nearest_neighbours_Å": {"Sc–O": 2.21, "Sc–Rh": 2.71}, "neighbours": {"Sc1": "2 O at 2.21 Å (147° apart), 2 Rh at 2.71 Å and 10 Sc (4 at 3.14, 4 at 3.23 and 2 at 3.28 Å)", "Sc2": "2 O at 2.30 Å (91° apart), 3 Rh (2 at 2.72 and 1 at 2.92 Å) and 10 Sc at 3.14 to 3.35 Å", "Rh": "8 Sc (2 at 2.71, 4 at 2.72 and 2 at 2.92 Å)", "O": "6 Sc (2 at 2.21 and 4 at 2.30 Å) [OSc₆ octahedron]"}, "shortest_distances_of_other_pairs_Å": {"Rh–Rh": 3.28}, "lowest_mixture_of_other_formulas": [{"formula": "Sc11Rh4", "space_group": "Fm-3m", "share_of_atoms": 0.571, "formation_energy_eV_per_atom": -0.601, "structure_is_by_analogy": true}, {"formula": "Sc2O3", "space_group": "Ia-3", "share_of_atoms": 0.333, "formation_energy_eV_per_atom": -3.857, "structure_is_from": "the Materials Project"}, {"formula": "ScRh", "space_group": "Pm-3m", "share_of_atoms": 0.095, "formation_energy_eV_per_atom": -1.075, "structure_is_from": "the Materials Project"}], "energy_above_that_mixture_meV_per_atom": 24}, "notes_on_the_results": {"notes": ["Another structure of this formula, one built by analogy with a form of Sc₃AgO, in space group I4/mcm, lies 3 meV per atom above the crystal, which counts as a tie, and has nearly the same volume.", "The relaxed crystal is itself among the listed phases, one from Alexandria.", "No lower state came from starting with parallel or opposed spins. The first, coarse run had moments, which died in the relaxation."]}, "run_times": {"relaxation_and_ground_state": ["The learned potential PET-MAD, first guess at the structure, which DFT may not use (10 atoms): 10 s on 4 vCPUs (Intel Xeon).", "r²SCAN single point, 17 runs (10 atoms): from 7 s (270 k-points, light settings) to 83 s (270 k-points, spin-polarised, light settings) on 4 vCPUs, summing to 11 min.", "r²SCAN single point, 3 runs (spin-polarised, light settings): from 14 s (10 atoms, 270 k-points) to 36 s (20 atoms, 120 k-points) on 16 vCPUs, summing to 83 s.", "r²SCAN relaxation, 2 runs (10 atoms, 288 k-points, spin-polarised, 8 steps): 90 s to 1.7 min each on 4 vCPUs (AMD EPYC).", "r²SCAN single point with band energies (10 atoms, 288 k-points, bands at 238 k-points): 22 s on 4 vCPUs (AMD EPYC 9R45).", "Together these used 81 vCPU-minutes."]}}